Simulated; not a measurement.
{"formula": "Pt2GeO6", "space_group": "C2/m", "property": "orbital make-up of the electronic states", "method": {"name": "r²SCAN+rVV10, with Löwdin's projections of the states", "program": "our DFT code", "known_error": "In our tests on 61 crystals, our DFT code and VASP agreed within 0.05 eV on a centre and 1 point on a share nine times in ten, but another choice of orbitals often changes a share by 10 to 60% of itself, and typically moves a centre by 0.1 eV, or by 0.3 for an early metal's d and 0.7 for a metal's p."}, "notes": ["Our DFT code projects the states on free atoms' orbitals, made orthogonal by Löwdin's method, and our own script averages over energy, so counts and shares are approximate.", "A shell's centre is the mean energy of the middle 80% of its filled states, over all its element's atoms, and its marks are the means around their 10% and 90% points. Its count includes its share of the bonds, so a formally empty shell has one too.", "What a shell has below the lowest energy that is counted, as in the 2s bands of N, O and F, is left out, so its count can be short.", "Energies are from the valence-band top, and states are counted down to −12 eV, or −17 for Ge 4s. A shell may have gaps between its marks, so its centre is a mean and needn't be a level. Weight in a distant band can pull a mark far out, and the centre too.", "The shares of the highest filled and the lowest empty state are means over any states that are degenerate with them. Those within 0.3 eV can differ, since a flatter band nearby can outweigh that state.", "The rest of the states lies in shells that aren't named, such as most elements' outer s, or in no orbital, as between the atoms. Most metals' empty p shells aren't projected on, so their neighbours' counts and shares take in part of that weight.", "These states are calculated without spin–orbit coupling, which would split Pt 5d.", "The remaining notes are on the crystal's structure and ground state.", "In our tests on compounds of Rh, Ir, Pd, Pt or Au with oxygen or a halogen, the gap in r²SCAN+rVV10 was typically 30 to 50% narrower than HSE06's, which may itself be too wide."], "structure": {"cell": {"a": 12.246, "b": 3.026, "c": 5.577, "beta": 95.34}, "sites": [["Pt", "4i", 0.3368, 0, 0.6712], ["Ge", "2a", 0, 0, 0], ["O", "4i", 0.1535, 0, 0.089], ["O", "4i", 0.1731, 0, 0.568], ["O", "4i", 0.4984, 0, 0.7755]], "relaxed_in": "r²SCAN+rVV10", "starting_structure": "a calculated one from the Alexandria database"}, "values": {"filled_shells": {"Pt 5d": {"electrons_per_atom": 7.6, "centre_eV": -3.67, "lower_mark_eV": -7.2, "upper_mark_eV": -0.8}, "Ge 4s": {"electrons_per_atom": 0.7, "centre_eV": -7.88, "lower_mark_eV": -9.4, "upper_mark_eV": -2.9}, "Ge 4p": {"electrons_per_atom": 0.9, "centre_eV": -5.37, "lower_mark_eV": -7.4, "upper_mark_eV": -2.1}, "O 2p": {"electrons_per_atom": 4.8, "centre_eV": -4.02, "lower_mark_eV": -7.2, "upper_mark_eV": -1.1}}, "shares_within_0.3_eV_of_the_valence_band_top_percent": {"O 2p": 47, "Pt 5d": 46, "Ge 4p": 1, "the rest": 6}, "shares_within_0.3_eV_of_the_conduction_band_bottom_percent": {"Pt 5d": 52, "O 2p": 33, "Ge 4p": 3, "the rest": 12}, "shares_of_the_highest_filled_state_percent": {"Pt 5d": 46, "O 2p": 45, "Ge 4p": 2, "the rest": 6}, "shares_of_the_lowest_empty_state_percent": {"Pt 5d": 54, "O 2p": 28, "Ge 4p": 4, "the rest": 14}}, "ground_state": {"method": "r²SCAN+rVV10", "program": "our DFT code", "energy_above_hull_meV_per_atom": 107, "magnetic_order": "none"}, "run_times": {"this_property": ["Our DFT code, r²SCAN+rVV10 single point with density of states (9 atoms, 405 k-points, 3,610-point k-mesh for the density of states): 26 s on 16 vCPUs (AMD EPYC)."]}}